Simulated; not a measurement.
{"formula": "AgAl", "space_group": "R-3m", "property": "plasma frequency and Fermi velocity", "method": {"name": "r²SCAN", "program": "The DFT code and BoltzTraP2 26.3.1", "known_error": "In our tests on 28 metals, its plasma frequencies missed the measured ones by 13% in the median and were mostly too high, most of all in the magnets Fe and FeSn, at 1.7 and 2.6 times the measured."}, "notes": ["BoltzTraP2 interpolated the bands from 6860 irreducible k-points. The sums over the Fermi surface are at 300 K, without spin–orbit coupling. The plasma frequency is Drude's, unscreened. All electrons are taken to have one mean free path λ, which isn't calculated. Correlations that make electrons heavier are left out.", "The remaining notes are on the crystal's structure and ground state.", "A real form can lie above another if it is made at high pressure or temperature. DFT can also misrank two forms, as r²SCAN puts rutile above anatase, and hcp Co above bcc."], "values": {"plasma_frequency_eV": 7.47, "rms_fermi_velocity_1e5_m_per_s": 11.5, "resistivity_times_mean_free_path_1e-16_ohm_m2": 10.7, "lowest_plasma_frequency_eV": 7.27, "highest_plasma_frequency_eV": 7.56, "resistivity_times_mean_free_path_along_best_axis_1e-16_ohm_m2": 10.5, "resistivity_times_mean_free_path_along_worst_axis_1e-16_ohm_m2": 11.0}, "structure": {"cell": {"a": 2.927, "c": 26.747}, "sites": [["Ag", "6c", 0, 0, 0.1223], ["Al", "6c", 0, 0, 0.3748]], "relaxed_in": "r²SCAN", "starting_structure": "a calculated one from the Alexandria database"}, "ground_state": {"method": "r²SCAN", "program": "dft", "energy_above_hull_meV_per_atom": 18, "magnetic_order": "none"}, "notes_on_the_results": {"notes": ["The plasma frequency is 7.56 eV in the ab plane and 7.27 along c, with a root mean square of 7.47. On their own k-mesh, these sums have 0.27 states per eV and atom at the Fermi level.", "The resistivity times λ is 10.5 × 10⁻¹⁶ Ω m² in the ab plane and 11.0 along c, with a harmonic mean of 10.7.", "The remaining notes are on the crystal's structure and ground state.", "Another structure of this formula, one from Alexandria in space group Pmmn, lies 18 meV per atom below the crystal."]}, "run_times": {"this_property": ["r²SCAN single point with band energies, 6 runs (4 atoms, 784 k-points): from 9 s (bands at 130 k-points) to 14 s (bands at 320 k-points) on 4 vCPUs (Intel Xeon), summing to 66 s.", "r²SCAN single point with band energies, 6 runs (4 atoms, 784 k-points): from 6 s (bands at 910 k-points) to 10 s (bands at 2,287 k-points) on 16 vCPUs (Intel Xeon), summing to 43 s.", "BoltzTraP2, band interpolation and Boltzmann transport, 4 runs (4 atoms, 2 bands): from 7 s (130 irreducible k-points) to 37 s (2,475 irreducible k-points) on 4 vCPUs (Intel Xeon), summing to 59 s.", "BoltzTraP2, band interpolation and Boltzmann transport (4 atoms, 2 bands, 6,860 irreducible k-points): 3.0 min on 32 vCPUs (AMD EPYC).", "Together these used 1.9 vCPU-hours."]}}